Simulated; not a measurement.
{"formula": "C13H9Cl2N5", "space_group": "P-1", "property": "Bader charges", "method": {"name": "r²SCAN+rVV10, with Bader's analysis of the density", "program": "our DFT code", "known_error": "In our tests on over 100 crystals, our DFT code's and VASP's mean charges of an element differed by 0.01 e in the median, and by about 0.3 e at most, in perchlorates, where our DFT code's match a calculation with all the electrons."}, "notes": ["Sites are numbered by element in the order of the structure's list, and are given only where an element's atoms differ by 0.05 e or more.", "A Bader charge is not an oxidation state: in a salt it's usually smaller, and in an alloy it also counts how the atoms share the space.", "Our own script averages the atoms' charges, and gives any maximum of the density on a bond between two like atoms of a non-metal or metalloid to those atoms.", "The remaining notes are on the crystal's structure and ground state.", "In a crystal of molecules, the gap in r²SCAN+rVV10 was typically 35 to 45% narrower than by G₀W₀ in our tests."], "values": {"mean_charges_e": {"C": 0.19, "H": 0.13, "N": -0.63, "Cl": -0.23}, "charges_of_unlike_sites_e": {"C1": 0.06, "C2": -0.03, "C3": 0.0, "C4": -0.01, "C5": 0.43, "C6": -0.02, "C7": -0.03, "C8": -0.01, "C9": -0.01, "C10": 0.02, "C11": 0.39, "C12": 1.6, "C13": 0.07, "H1": 0.07, "H2": 0.09, "H3": 0.08, "H4": 0.47, "H5": 0.12, "H6": 0.08, "H7": 0.06, "H8": 0.1, "H9": 0.08, "N1": -1.33, "N2": -0.09, "N3": -0.09, "N4": -0.7, "N5": -0.93}, "mean_basin_volumes_Å3": {"C": 10.1, "H": 6.0, "N": 13.0, "Cl": 29.8}}, "structure": {"cell": {"a": 7.117, "b": 9.721, "c": 9.872, "alpha": 80.91, "beta": 69.21, "gamma": 78.13}, "sites": [["C", "2i", 0.0256, 0.3185, 0.122], ["C", "2i", 0.0345, 0.8129, 0.0414], ["C", "2i", 0.0904, 0.2109, 0.0304], ["C", "2i", 0.1228, 0.1188, 0.579], ["C", "2i", 0.1637, 0.5947, 0.8582], ["C", "2i", 0.1861, 0.9836, 0.634], ["C", "2i", 0.2227, 0.7274, 0.0227], ["C", "2i", 0.2212, 0.2291, 0.5765], ["C", "2i", 0.2864, 0.6192, 0.9323], ["C", "2i", 0.3447, 0.9576, 0.6905], ["C", "2i", 0.3801, 0.2039, 0.6325], ["C", "2i", 0.4177, 0.438, 0.6907], ["C", "2i", 0.4388, 0.0685, 0.6922], ["H", "2i", 0.016, 0.1025, 0.888], ["H", "2i", -0.0033, 0.1399, 0.5379], ["H", "2i", 0.1129, 0.8964, 0.6338], ["H", "2i", 0.111, 0.4492, 0.7499], ["H", "2i", 0.1771, 0.334, 0.5296], ["H", "2i", 0.2386, 0.1465, 0.0161], ["H", "2i", 0.3205, 0.7444, 0.0792], ["H", "2i", 0.394, 0.8526, 0.7344], ["H", "2i", 0.4327, 0.5528, 0.9172], ["N", "2i", 0.2223, 0.4824, 0.7715], ["N", "2i", 0.2634, 0.5788, 0.4262], ["N", "2i", 0.3125, 0.6911, 0.4477], ["N", "2i", 0.4248, 0.4952, 0.3416], ["N", "2i", 0.4842, 0.3148, 0.6279], ["Cl", "2i", 0.1808, 0.3491, 0.2116], ["Cl", "2i", 0.3744, 0.9619, 0.2276]], "relaxed_in": "r²SCAN+rVV10", "starting_structure": "a measured one from the Crystallography Open Database"}, "ground_state": {"method": "r²SCAN+rVV10", "program": "our DFT code", "energy_above_hull_meV_per_atom": 361, "magnetic_order": "none"}, "notes_on_the_results": {"notes": ["The remaining notes are on the crystal's structure and ground state.", "Its volume ends 7% smaller than in the measured structure from which it began. The calculation leaves out thermal and zero-point expansion."]}, "run_times": {"this_property": ["Our DFT code, r²SCAN+rVV10 single point with Bader charges (58 atoms, 72 k-points): 39 s on 16 vCPUs (AMD EPYC)."]}}